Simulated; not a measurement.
{"material": "amorphous HfSiO₄", "defect": "P in place of Si", "method": "These results are calculated by density functional theory, in the hybrid HSE06 unless a key names another functional. The film is modelled by 6 periodic cells, with no surface, which were chosen from 8 for a low energy, a wide gap and few dangling bonds. First the learned potential PET-MAD-S 1.6 quenched them from the melt at about 70 K/ps, with springs to keep hot anions from pairing. r²SCAN then aged each by keeping whichever of over 100 local disturbances lowered it, and r²SCAN+rVV10 relaxed it to zero stress. Plain r²SCAN then relaxed its atoms once more. Each site is a random Si atom of a cell. The film only relaxes about the defect, and isn't melted or annealed with it, so an impurity that was there during growth may be bonded otherwise. Our plane-wave PAW DFT code relaxed each charge at fixed volume and spin, first in r²SCAN (500 eV) from distorted starts and from the neighbouring charges' structures, and then in HSE06 (450 eV) from the best of those, at Γ. Spin–orbit coupling and zero-point motion are left out. Charged cells have Kumagai and Oba's correction, and vertical levels that of Gake et al., both in our own code, with the film's dielectric constants from perturbation theory in r²SCAN, at Γ in one to three of its cells.", "known_error": "In our tests, mostly on vacancies, H and main-group guests in oxides and nitrides, a site's thermodynamic level in HSE06 moved by 0.05 eV in VASP at the same structures (root mean square), by 0.2 in a cell four times as large, and by 0.2 with 60% more starts, which moved a mean of six sites by 0.1. Most hardly moved, and a few by 1 eV or more. Those starts moved HSE06's vertical levels by 0.4 eV, and formation energies in both HSE06 and r²SCAN by 0.2, apart from two sites in Si₃N₄. Where we compared them, HSE06's gaps of such cells lay from about 1.5 eV under measured ones (SiO₂ and AlN) to about 1 over (Nb₂O₅), so whether a level near an edge is in a real film's gap isn't settled.", "check_against_measurements": "In HSE06, eleven vertical levels in amorphous oxides were 0.9 eV from measured absorption, photoemission and detrapping energies (root mean square), which misses our bar of 0.6, though an absorption also has the attraction that these leave out. The error in a change was 1.2 eV, against 2.1 for predicting none. HSE06's thermodynamic levels in two silicate glasses failed against redox potentials in melts: under 80% of pairs were in order, and changes were worse than predicting none. A melt compensates each charge and these cells don't, and the errors follow the defect's charge, by about 1 eV for each unit.", "definitions": "A level is the Fermi level at which two relaxed charges are equal in energy, whatever barrier lies between them. A vertical level keeps the atoms of its first charge, and has no attraction between electron and hole. Each method's edges are its own highest filled and lowest empty levels of the same cell with nothing added. They can be tail states, and they and the film's own traps can lie on the miscoordinated atoms that a fast quench leaves. U is the level at which a charge gains an electron less that at which it loses one. It is given only at sites where every carrier is on or beside the defect, and the spin on the P changes in both steps with no bond between anions made or broken, so its mean needn't be the difference of the mean levels. A carrier counts as spread if under about half of it lies in a sphere of 15 atoms' volume. So small a cell can't hold a shallow, hydrogen-like state. A state with no unpaired electron is spin-restricted. Each method has its own state of each charge, which is the lowest that it found, except that one with a spread carrier has to be 0.7 eV lower to count, and one with a carrier trapped elsewhere 0.5 eV. Charges that weren't tried can be lower, as the film itself can trap further carriers. A bond is any contact within 0.45 Å of the covalent radii's sum that no third atom bridges at over 80°. Formation energies have the Fermi level at the method's own valence edge, and exchange atoms with black P and Si. They leave out what the glass itself gained, where undoing the defect shows a gain. If the P held all the change, its formal valence would be the charge plus 4. An atom's spin or share is that in its Voronoi cell.", "charges_tried": ["+1", "0", "−1"], "site": "4 of 6", "place_angstrom": [11.12, 10.73, 5.34], "bonds_of_the_Si_that_was_there_in_r2scan": "O at 1.59, O at 1.63, O at 1.65, O at 1.67 Å", "the_host_cells_atoms_by_number_of_bonds_in_r2scan": {"Hf": {"5": 4, "6": 9, "7": 5}, "O": {"2": 37, "3": 33, "4": 2}, "Si": {"4": 18}}, "structure_before_relaxing_made_from_the_r2scan_host": {"lattice_angstrom": [[11.671, 0.136, -0.065], [0.136, 11.793, 0.113], [-0.066, 0.114, 11.023]], "positions_angstrom": {"Hf1": [11.41, 11.2, 8.56], "Hf2": [4.65, 9.94, 5.41], "Hf3": [6.62, 8.73, 2.95], "Hf4": [5.67, 0.86, 3.98], "Hf5": [9.27, 8.8, 1.05], "Hf6": [10.23, 3.2, 1.16], "Hf7": [3.83, 8.27, 1.97], "Hf8": [5.29, 6.45, 5.55], "Hf9": [5.61, 5.52, 9.22], "Hf10": [6.31, 8.98, 8.08], "Hf11": [10.28, 2.3, 8.36], "Hf12": [6.39, 11.01, 0.47], "Hf13": [8.24, 10.66, 5.15], "Hf14": [5.71, 2.35, 0.66], "Hf15": [7.97, 11.83, 8.65], "Hf16": [9.15, 7.39, 5.7], "Hf17": [7.79, 4.68, 6.71], "Hf18": [9.25, 2.15, 4.93], "O19": [7.54, 10.64, 6.95], "O20": [0.67, 1.09, 8.43], "O21": [11.48, 3.58, 7.49], "O22": [1.17, 6.86, 9.68], "O23": [1.81, 2.32, 6.34], "O24": [0.93, 4.69, 5.54], "O25": [10.71, 7.82, 8.32], "O26": [3.38, 10.98, 4.02], "O27": [9.76, 3.53, 10.1], "O28": [8.96, 8.13, 10.3], "O29": [9.8, 1.26, 1.34], "O30": [9.29, 5.88, 3.7], "O31": [0.27, 10.84, 6.74], "O32": [4.72, 10.29, 7.57], "O33": [9.98, 5.2, 1.3], "O34": [6.14, 0.87, 2.03], "O35": [3.28, 0.73, 7.89], "O36": [2.2, 9.01, 2.75], "O37": [5.1, 0.8, 10.74], "O38": [0.75, 9.47, 9.25], "O39": [7.55, 3.04, 0.27], "O40": [1.28, 7.79, 7.23], "O41": [2.63, 3.85, 2.88], "O42": [7.49, 4.55, 8.91], "O43": [5.82, 8.44, 6.19], "O44": [0.48, 3.04, 1.47], "O45": [7.77, 3.82, 4.8], "O46": [8.24, 8.19, 7.69], "O47": [6.71, 10.28, 9.63], "O48": [8.19, 11.91, 10.83], "O49": [2.85, 3.02, 0.34], "O50": [10.01, 11.86, 4.85], "O51": [3.21, 7.4, 0.32], "O52": [4.95, 3.49, 9.88], "O53": [6.02, 0.78, 8.04], "O54": [11.15, 2.63, 5.03], "O55": [9.58, 10.19, 8.83], "O56": [1.72, 5.28, 0.78], "O57": [2.62, 9.2, 5.48], "O58": [9.0, 2.96, 6.75], "O59": [11.02, 7.04, 5.2], "O60": [4.76, 8.36, 3.94], "O61": [8.16, 2.05, 8.95], "O62": [5.77, 5.23, 7.15], "O63": [3.35, 5.34, 9.81], "O64": [4.64, 2.51, 4.15], "O65": [10.49, 0.72, 9.95], "O66": [5.55, 7.44, 8.97], "O67": [5.17, 9.63, 1.46], "O68": [9.67, 0.57, 7.51], "O69": [6.45, 5.68, 0.0], "O70": [5.45, 6.95, 2.13], "O71": [7.2, 4.95, 2.42], "O72": [1.85, 6.92, 4.72], "O73": [10.32, 10.45, 0.78], "O74": [4.59, 5.15, 4.21], "O75": [0.56, 10.4, 4.23], "O76": [7.75, 9.99, 1.79], "O77": [9.26, 3.27, 3.03], "O78": [0.17, 5.55, 3.18], "O79": [9.28, 5.81, 6.89], "O80": [6.27, 10.54, 4.17], "O81": [7.31, 6.32, 5.37], "O82": [7.77, 7.42, 1.72], "O83": [2.49, 3.04, 8.75], "O84": [10.49, 7.73, 2.14], "O85": [10.0, 9.55, 5.61], "O86": [8.04, 8.71, 4.37], "O87": [7.51, 0.94, 4.7], "O88": [4.97, 3.69, 1.9], "O89": [4.8, 0.22, 5.76], "O90": [3.67, 6.99, 6.59], "Si91": [9.37, 8.56, 8.81], "Si92": [6.72, 6.18, 1.47], "Si93": [3.33, 3.66, 9.94], "Si94": [0.61, 7.98, 8.66], "Si95": [10.43, 6.18, 2.49], "Si96": [9.82, 11.92, 0.34], "Si97": [4.7, 0.16, 7.4], "Si98": [4.22, 3.85, 3.33], "Si99": [2.11, 9.98, 4.02], "Si100": [0.49, 3.26, 6.1], "Si101": [2.05, 1.76, 7.84], "Si102": [0.53, 5.99, 4.7], "Si103": [2.3, 6.34, 10.68], "Si104": [8.12, 3.38, 9.85], "Si105": [1.89, 3.8, 1.45], "Si106": [8.33, 4.56, 3.47], "Si107": [2.34, 7.66, 6.06], "P108": [11.12, 10.73, 5.34]}}, "gap_in_hse06_ev": 5.93, "gap_in_r2scan_ev": 4.77, "levels": [{"charges": "+1/0", "above_valence_edge_in_hse06_ev": 5.23, "below_conduction_edge_in_hse06_ev": 0.71, "above_valence_edge_in_r2scan_ev": 4.21}, {"charges": "0/−1", "above_valence_edge_in_hse06_ev": 2.97, "below_conduction_edge_in_hse06_ev": 2.97, "above_valence_edge_in_r2scan_ev": 2.14}, {"charges": "+1/−1", "above_valence_edge_in_hse06_ev": 4.1, "below_conduction_edge_in_hse06_ev": 1.84, "above_valence_edge_in_r2scan_ev": 3.18}], "vertical_levels": [{"from_charge": "0", "to_charge": "+1", "above_valence_edge_in_hse06_ev": 1.66, "below_conduction_edge_in_hse06_ev": 4.28}, {"from_charge": "0", "to_charge": "−1", "above_valence_edge_in_hse06_ev": 5.75, "below_conduction_edge_in_hse06_ev": 0.19}, {"from_charge": "−1", "to_charge": "0", "above_valence_edge_in_hse06_ev": 1.1, "below_conduction_edge_in_hse06_ev": 4.83}], "u_by_charge_in_hse06_ev": {"0": -2.26}, "states_in_hse06": [{"charge": "+1", "unpaired_electrons": 0, "lowest_of_the_charges_tried_at_fermi_levels": "below 4.10 eV", "formation_energy_in_r2scan_ev": -0.3, "correction_included_in_hse06_ev": 0.18, "bonds_of_the_added_P": "O at 1.50, O at 1.54, O at 1.55, O at 1.56 Å", "unpaired_electrons_tried_in_either_method": [0], "starts": {"HSE06": 1, "r²SCAN": 9}, "largest_force_ev_per_angstrom": 0.048, "relaxed_positions_of_atoms_that_moved_over_0.15_angstrom": {"O85": [10.14, 9.64, 5.51]}}, {"charge": "0", "unpaired_electrons": 1, "carriers": "on or beside the defect", "formation_energy_in_r2scan_ev": 3.91, "bonds_of_the_added_P": "O at 1.54, O at 1.62, O at 1.73, O at 1.79 Å", "atoms_with_most_spin": [{"atom": "P108", "spin": 0.51}, {"atom": "O85", "spin": 0.17, "from_the_added_atom_angstrom": 1.8, "bonds": "P at 1.79, Hf at 2.08, Hf at 2.27 Å"}, {"atom": "O75", "spin": 0.17, "from_the_added_atom_angstrom": 1.7, "bonds": "Si at 1.62, P at 1.73 Å"}], "unpaired_electrons_tried_in_either_method": [1], "starts": {"HSE06": 2, "r²SCAN": 16}, "largest_force_ev_per_angstrom": 0.017, "relaxed_positions_of_atoms_that_moved_over_0.15_angstrom": {"Hf1": [11.35, 11.22, 8.39], "Hf2": [4.68, 9.81, 5.51], "Hf4": [5.51, 0.74, 3.98], "O26": [3.66, 11.17, 3.95], "O31": [0.19, 10.83, 6.52], "O36": [2.28, 9.35, 2.7], "O38": [0.78, 9.56, 9.12], "O43": [6.06, 8.48, 6.18], "O50": [10.05, 11.74, 4.74], "O57": [2.54, 9.47, 5.36], "O75": [0.79, 11.07, 4.16], "O85": [9.9, 9.59, 5.8], "O89": [4.84, 0.1, 5.85], "O90": [3.79, 7.55, 6.4], "Si99": [2.24, 10.39, 3.93], "Si107": [2.32, 7.93, 5.94], "P108": [11.18, 10.65, 5.11]}}, {"charge": "−1", "unpaired_electrons": 0, "carriers": "on or beside the defect", "lowest_of_the_charges_tried_at_fermi_levels": "above 4.10 eV", "formation_energy_in_r2scan_ev": 6.06, "correction_included_in_hse06_ev": 0.12, "bonds_of_the_added_P": "O at 1.58, O at 1.66, O at 1.68 Å", "other_minima": [{"uncorrected_energy_over_this_in_hse06_ev": 0.23, "unpaired_electrons": 0}], "unpaired_electrons_tried_in_either_method": [0, 2], "starts": {"HSE06": 2, "r²SCAN": 32}, "largest_force_ev_per_angstrom": 0.038, "relaxed_positions_of_atoms_that_moved_over_0.15_angstrom": {"Hf1": [11.26, 11.18, 8.17], "Hf2": [4.74, 9.77, 5.55], "Hf4": [5.58, 0.71, 4.03], "Hf5": [9.4, 8.87, 1.27], "Hf10": [6.27, 8.91, 8.23], "Hf13": [8.29, 10.49, 5.3], "Hf16": [9.23, 7.38, 5.44], "Hf18": [9.2, 1.99, 5.18], "O19": [7.39, 10.63, 7.08], "O20": [0.57, 1.04, 8.26], "O22": [1.29, 7.03, 9.63], "O26": [3.82, 11.17, 3.9], "O28": [9.38, 8.26, 10.54], "O29": [9.9, 1.3, 1.11], "O30": [9.42, 5.78, 3.68], "O31": [0.13, 10.79, 6.35], "O32": [4.63, 10.2, 7.67], "O33": [10.13, 5.23, 1.26], "O36": [2.33, 9.4, 2.67], "O38": [0.74, 9.61, 8.99], "O43": [6.14, 8.46, 6.22], "O46": [8.03, 8.02, 8.36], "O50": [10.06, 11.69, 4.67], "O51": [3.17, 7.31, 0.48], "O53": [5.87, 0.75, 8.19], "O57": [2.55, 9.53, 5.31], "O58": [8.97, 3.11, 6.86], "O62": [5.76, 5.4, 7.14], "O65": [10.36, 0.63, 9.69], "O66": [5.27, 7.43, 9.04], "O68": [9.55, 0.69, 7.18], "O75": [1.0, 11.33, 4.1], "O79": [9.19, 5.98, 6.84], "O80": [6.35, 10.4, 4.29], "O81": [7.26, 6.31, 5.15], "O83": [2.43, 2.93, 8.84], "O84": [10.63, 7.71, 2.26], "O85": [9.44, 9.18, 6.21], "O86": [8.32, 8.76, 4.05], "O89": [4.81, 0.09, 5.87], "O90": [3.82, 7.69, 6.37], "Si91": [9.4, 8.57, 8.97], "Si97": [4.63, 0.06, 7.48], "Si99": [2.37, 10.47, 3.88], "Si107": [2.32, 7.99, 5.91], "P108": [11.37, 10.69, 4.78]}}]}